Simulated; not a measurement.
{"formula": "CaLaAgFeO6", "space_group": "P1", "property": "magnetic ground state among collinear orders", "method": {"name": "r²SCAN+U (U = 2.5 eV on Fe)", "program": "dft", "known_error": "On oxides and halides with a U in our tests, it told rightly whether a magnet has a net moment or is an antiferromagnet in 158 of 184, missed measured ordered moments by 0.3 μB on average, and gave an order to 10 of 11 that really have none. Its competing phases and elements may have used one too. Put on one zero, their energies agreed within 0.13 meV per atom in nine of ten, but about one magnetic run in fifty ended in another state."}, "notes": ["The moments are spins alone, and a site's is that within a sphere whose radius is about 0.4 of its atom's shortest bond.", "A label such as Fe1 counts that element's sites, in the structure's order.", "In our tests on oxides, the gap in r²SCAN with a U missed measured ones by 0.5 eV on average, and was about as often too wide as too narrow."], "caution": "Some of these results are doubtful; see the notes after them.", "values": {"magnetic_order": "antiferromagnetic", "kind_of_order_is_decided_in_this_method": true, "net_moment_μB_per_formula_unit": 0.0, "site_moments_μB": {"Fe1": [3.28, -3.28], "Fe2": [3.3, -3.3]}, "list_of_orders": [{"order": "the ground state's order (spins opposed in 1/3 of the Fe1–Fe2 pairs at 5.41 Å, all at 5.66 Å and half at 5.69 Å)", "energy_meV_per_magnetic_atom": -24}, {"order": "spins opposed in all of the Fe1–Fe2 pairs at 5.41 Å, none at 5.66 Å and none at 5.69 Å", "energy_meV_per_magnetic_atom": -22}, {"order": "spins opposed in all of the Fe1–Fe2 pairs at 5.41 Å, all at 5.66 Å and all at 5.69 Å", "energy_meV_per_magnetic_atom": -20}, {"order": "spins opposed in 2/3 of the Fe1–Fe2 pairs at 5.41 Å, all at 5.66 Å and none at 5.69 Å", "energy_meV_per_magnetic_atom": -12.4}, {"order": "parallel spins", "energy_meV_per_magnetic_atom": 0}]}, "structure": {"cell": {"a": 5.62, "b": 5.849, "c": 7.617, "alpha": 89.38, "beta": 89.75, "gamma": 84.58}, "sites": [["Ag", "1a", 0, 0, 0], ["Ag", "1a", 0.4977, 0.4968, 0.4977], ["Ca", "1a", -0.0001, 0.4351, 0.7455], ["Ca", "1a", 0.4824, 0.0615, 0.2452], ["La", "1a", 0.5152, 0.9401, 0.7489], ["La", "1a", 0.9996, 0.5528, 0.2451], ["Fe", "1a", 0.0013, 0.9976, 0.4976], ["Fe", "1a", 0.4992, 0.4911, 0.995], ["O", "1a", 0.0936, 0.0411, 0.7457], ["O", "1a", 0.159, 0.2483, 0.4442], ["O", "1a", 0.2375, 0.3345, 0.0345], ["O", "1a", 0.3096, 0.8008, 0.0491], ["O", "1a", 0.3129, 0.8077, 0.4487], ["O", "1a", 0.3936, 0.5335, 0.75], ["O", "1a", 0.5916, 0.4549, 0.2437], ["O", "1a", 0.6844, 0.1873, 0.9564], ["O", "1a", 0.6967, 0.1942, 0.5465], ["O", "1a", 0.762, 0.6459, 0.9516], ["O", "1a", 0.8534, 0.739, 0.5515], ["O", "1a", 0.8944, 0.9585, 0.2517]], "relaxed_in": "r²SCAN+U (U = 2.5 eV on Fe)", "starting_structure": "a calculated one from the Alexandria database"}, "ground_state": {"method": "r²SCAN+U", "program": "dft", "energy_above_hull_meV_per_atom": 77}, "notes_on_the_results": {"notes": ["By their coarse meshes of k-points, the list's energies can be several meV off.", "Spins are opposed in 1/3 of the Fe1–Fe2 pairs at 5.41 Å and in all at 5.46 Å. The spins form alternating (1 0 −1) layers, 4.5 Å apart.", "This is the lowest state found from 14 collinear starts. The list's distances and energies, per Fe, are from rougher runs with fewer k-points, on the structure relaxed from parallel spins. With the full k-points, and relaxed only where that promised a gain, this state lies 23 meV per Fe below parallel spins. Relaxing this order promised next to no gain, so its structure is the one to which the parallel start relaxed. The list leaves out further states, from −15.6 up. In the list, the state at 0 is a metal.", "The electrons with a U may settle in several states, and this is the lowest that a search found in this cell."]}}